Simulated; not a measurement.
{"formula": "Ag2CuSbSe4", "space_group": "I-42m", "property": "lattice thermal conductivity", "of": {"temperature_K": 600}, "method": {"name": "the phonons' Boltzmann equation with three-phonon, four-phonon and isotope scattering but none by electrons, and wave-like tunnelling between branches, on forces from r²SCAN+rVV10", "program": "The DFT code, phono3py 4.13 and FourPhonon 1.3, with our own scripts for the force constants", "known_error": "In our tests near 300 K, some in PBEsol, crystals that were too anharmonic for this method or had imaginary modes came out at 0.3 to 4 times the measured value."}, "notes": ["Ag and Cu are ordered here on sites with like surroundings, over which a real sample may mix them at random. The conductivity is the ordered model's. Scattering by disorder is left out, so the disordered alloy's may be several times lower, above all where it mixes unlike masses.", "The supercells' electrons are smeared by 0.2 eV, which weakens any anomaly that comes from the Fermi surface.", "Wavevectors q are in the reciprocal axes of the conventional cell.", "The values leave out spin–orbit coupling.", "The remaining notes are on the crystal's structure and ground state.", "r²SCAN+rVV10 puts Cu's and Ag's filled d levels too high, so such a compound's gap is typically 0.6 to 1.1 eV too narrow, and can close."], "caution": "Some of these results are doubtful; see the notes after them.", "values": {"conductivity_W_per_m_K": null}, "structure": {"cell": {"a": 5.709, "c": 12.429}, "sites": [["Ag", "4d", 0, 0.5, 0.25], ["Cu", "2a", 0, 0, 0], ["Sb", "2b", 0, 0, 0.5], ["Se", "8i", 0.2373, 0.2373, 0.1165]], "relaxed_in": "r²SCAN+rVV10", "starting_structure": "a calculated one from the Alexandria database"}, "ground_state": {"method": "r²SCAN+rVV10", "program": "dft", "energy_above_hull_meV_per_atom": 58, "magnetic_order": "none"}, "notes_on_the_results": {"notes": ["The conductivity isn't settled, since in displacements as large as thermal motion's at 600 K the cubic forces are 37.6% of the harmonic ones, and we trust force constants of the lattice at rest only up to 30%. The fitted force constants give no imaginary phonon.", "Its phonons' widths are on average 23.9% of their frequencies, counting none as over 100%, where we trust this perturbation theory only up to 8%. Without four-phonon scattering, whose calculated rates are unsure once they are so high, the mean width would be 13.2%. The solution itself came to 0.37 W/(m K), as a mean over directions. That and the figures below may be far off, and count as no values. In our tests, crystals that were too anharmonic mostly came out at 0.4 to 0.9 times their measured conductivities, but CuI at 4 times. The force constants were fitted to the forces in 140 randomly displaced supercells, without the long-range forces of Born charges, which need a gap.", "By direction, the solution came to 0.38 W/(m K) in the plane of a and b, and 0.36 along c.", "In r²SCAN+rVV10 the crystal has no gap, or one of under 0.1 eV. Heat that electrons carry, which is most of a good metal's, is left out, and so is their scattering of phonons. In our test, InAs, InSb and black phosphorus, whose calculated gaps are under 0.1 eV, came within 13% of their measured conductivities. Cu, TiC and θ-TaN came within 15% of the lattice's part in published calculations that have that scattering, but W was 4 times as high. Al was about 2 to 3.5 times as high as published even without it. TiN, HfN, TaC and NbC, which were checked for their high values, were 4 to 9 times as high as published lattice parts.", "The heat capacity is 1.62 MJ/(m³ K). In displacements as large as classical thermal motion's, the cubic forces are 38% of the harmonic ones. The strongest bonds set that figure, which says little of a loosely held atom. Over all the modes, most of which carry little heat, the phonons' widths are on average 23.9% of their frequencies, and would be 13.2% without four-phonon scattering. Four-phonon collisions make 45% of the scattering of those that carry the heat.", "Half of the heat is carried by phonons below 31 cm⁻¹, and nine tenths below 84, in a spectrum that reaches 222 and whose widest gap runs from 129 to 142. Half is carried by free paths of over 1.7 nm, in modes that hold 1.5% of the heat capacity. Half is carried by phonons that are faster than 1.4 km/s, and half by those that live longer than 1.1 ps. These medians follow whichever modes still carry the heat, so more scattering can raise them.", "By frequency, in steps of 20 cm⁻¹ from zero, the shares of the heat are 37, 20, 17, 13, 7 and 3%, with 3% above 120. By branch, counted from the lowest at each wavevector, the first 6 carry 17, 23, 14, 2, 3 and 4%, and the other 18 together 37%.", "These are the 8 modes with the largest shares of the heat on this mesh of 1,210 wavevectors, each with its number of equivalent wavevectors, its frequency, speed and lifetime, and their joint share: branch 2 at q = (1/11, 0, 0), ×4, 10 cm⁻¹, 1.8 km/s, 23 ps, 5.3%; branch 1 at q = (1/11, 1/11, 0), ×4, 8 cm⁻¹, 1.1 km/s, 47 ps, 3.4%; branch 1 at q = (1/11, 0, 1/5), ×8, 9 cm⁻¹, 1.1 km/s, 19 ps, 3.2%; branch 3 at q = (0, 0, 1/5), ×2, 20 cm⁻¹, 3.6 km/s, 6.2 ps, 3.1%; branch 3 at q = (1/11, 0, 0), ×4, 18 cm⁻¹, 3.2 km/s, 3.3 ps, 2.6%; branch 1 at q = (1/11, 0, 0), ×4, 8 cm⁻¹, 1.5 km/s, 16 ps, 2.6%; branch 2 at q = (1/11, 1/11, 0), ×4, 13 cm⁻¹, 1.7 km/s, 10 ps, 2.1%; branch 2 at q = (1/11, 0, 1/5), ×8, 12 cm⁻¹, 1.4 km/s, 6.8 ps, 1.8%. The modes nearest Γ also stand for the longer waves that the mesh misses, so their shares, and those of the lowest frequencies, depend on the mesh. The four-phonon rates are sampled at random, so the lifetime and share of a mode that is scattered mostly that way can be far off.", "It would be 47% higher without four-phonon scattering, the same with one isotope of each element, and the same by relaxation times, which treat every collision as resisting the flow. Tunnelling between modes gives 56% of it, or 0.21 W/(m K), which is left out of the shares of the heat above. Our own correction for the longest sound waves, which phono3py's mesh samples poorly, gives 5% of the conductivity. In grains of 100 nm, whose walls scatter every phonon, it is 0.36 W/(m K), or 97% as much. Of the heat in those grains, tunnelling aside, half is carried below 35 cm⁻¹ and nine tenths below 85, and the lowest three branches carry 50%. With the bulk crystal's tunnelling, the conductivity within such a grain is 0.36 W/(m K) along a, 0.36 along b and 0.35 along c. Tunnelling isn't calculated again for the mean values without four-phonon scattering, with one isotope of each element and in grains, but is held at 0.21 W/(m K).", "By the fitted force constants, the lowest optical mode at Γ is 34 cm⁻¹, moving the atoms mostly perpendicular to c, with 43% of its kinetic energy on Ag, 30% on Se and 17% on Cu; and the lowest mode of the waves that double the cell, at the zone-boundary point q = (0, 0, 1), is 17 cm⁻¹, with 66% of its kinetic energy on Ag and 34% on Se. Under 40 cm⁻¹ the fit can be off by tens of cm⁻¹, and can hide a weak instability.", "At 600 K its phonons are strongly damped. Heat then also shifts their frequencies, which is left out, and can change the value by a third or more.", "In its harmonic spectrum, by frozen waves, a mode at Γ or on the zone's boundary is too soft, beside the calculation's noise, to be sure of its frequency or that it's real."]}, "run_times": {"this_property": ["Drawing of randomly displaced supercells: 2 s on 4 vCPUs (Intel Xeon).", "r²SCAN+rVV10 single point, 110 runs: from 35 s (24 atoms, 32 k-points) to 8.6 min (40 atoms, 30 k-points) on 4 vCPUs, summing to 3.5 h.", "r²SCAN+rVV10 single point, 5 runs: from 3 s (40 atoms, 20 k-points) to 4 s (32 atoms, 32 k-points) on one H100 GPU, summing to 18 s.", "r²SCAN+rVV10 single point, 29 runs: from 14 s (24 atoms, 36 k-points) to 5.1 min (40 atoms, 60 k-points) on 16 vCPUs, summing to 18 min.", "phono3py and FourPhonon, phonon Boltzmann transport with three-phonon scattering and randomly sampled four-phonon processes, after a fit of force constants to given forces (8 atoms, 1,210 three-phonon q-points): 2.2 min on 16 vCPUs (AMD EPYC).", "Together these used 19 vCPU-hours and 18 s of an H100."]}}